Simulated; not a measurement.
{"formula": "Zr6ON", "space_group": "R32", "property": "vacancy", "of": {"defect": "N vacancy", "charge": 0}, "method": {"name": "r²SCAN supercell, relaxed in a fixed cell", "program": "dft", "known_error": "In 25 pure metals the vacancy's energy was 0.3 eV from the measured one on average and up to 1.1 eV off; no alloy or metallic compound was checked, and of magnetic compounds only two oxides, whose O vacancies were 0.3 and 0.9 eV too high."}, "notes": ["It is in a supercell of 48 atoms that repeats every 9.8 Å.", "In the compound the chemical potential of N is at most its element's, and wherever it is lower, the vacancy costs less by as much."], "structure": {"cell": {"a": 5.656, "c": 31.4}, "sites": [["Zr", "9d", 0.3411, 0, 0], ["Zr", "9e", 0.3487, 0, 0.5], ["Zr", "18f", 0.0031, 0.6561, 0.9164], ["O", "6c", 0, 0, 0.3746], ["N", "6c", 0, 0, 0.2087]], "relaxed_in": "r²SCAN", "starting_structure": "a calculated one, made by putting other elements into a structure from the Materials Project or the Crystallography Open Database and relaxing it with the learned potential PET-OMat"}, "values": {"formation_energy_with_its_atom_put_in_its_element_eV": 4.13, "the_same_with_no_atom_moved_eV": 4.28, "element_as": "N₂ molecules", "change_of_net_moment_muB": 0.0}, "ground_state": {"method": "r²SCAN", "program": "dft", "energy_above_hull_meV_per_atom": 6, "magnetic_order": "none"}, "notes_on_the_results": {"notes": ["Relaxing moves the nearest atoms: 6 Zr by 0.04 Å outwards.", "A learned potential (PET-OMat) gave DFT its first guess, and found no other low minimum by pushing the atoms around this vacancy.", "The remaining notes are on the crystal's structure and ground state.", "The crystal lies 6 meV per atom above another structure of this formula, one from Alexandria in space group P-31c."]}, "run_times": {"this_property": ["The learned potential PET-OMat, relaxations of a supercell with a vacancy (47 atoms, 1 defect position): 26 s on 16 vCPUs (AMD EPYC).", "r²SCAN relaxation in a fixed cell (47 atoms, 3×3×3 k-mesh, 5 steps): 61 s on 16 vCPUs (AMD EPYC).", "r²SCAN relaxation in a fixed cell (48 atoms, 3×3×3 k-mesh, 4 steps): 5 s on one H100 GPU.", "r²SCAN single point (47 atoms, 3×3×3 k-mesh, spin-polarised): 6 s on one H100 GPU.", "r²SCAN single point, 4 runs: from 44 s (16 atoms, 81 k-points) to 4.3 min (47 atoms, 3×3×3 k-mesh, spin-polarised) on 4 vCPUs, summing to 8.8 min.", "r²SCAN single point (47 atoms, 180 k-points): 2.7 min on 16 vCPUs (AMD EPYC).", "Together these used 1.7 vCPU-hours and 11 s of an H100.", "Its runs, timed or not, include those on the perfect crystal, but not any shared ones behind its element's energy."]}}